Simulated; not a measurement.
{"formula": "VW2B2", "space_group": "P4/mbm", "property": "relaxed structure and formation energy", "method": {"name": "r²SCAN", "program": "our DFT code", "known_error": "On alloys and other crystals with few anions or none in our tests, it missed measured formation enthalpies by 0.05 eV per atom and volumes by 1.5% on average. Its competing phases and elements may have used any of our builds. Put on one zero, their energies agreed within 0.13 meV per atom in nine of ten, but about one magnetic run in fifty ended in another state."}, "notes": ["A learned potential took the relaxation's first steps, and DFT finished it. No distortion of lower symmetry was looked for, except any that an order of spins or orbitals brings, so the crystal may be unstable against one.", "The values with spin–orbit coupling rest on a further run, with no atom moved. All the others leave it out. In our tests on six compounds, our DFT code and VASP differed by 0.01 eV per atom on average in the coupling's effect on the formation energy.", "The hull is built from a list of measured and predicted phases of these elements, in the same method. Most of those were relaxed by a learned potential and then loosely by DFT, which in a few left the potential's cell as it was.", "In our tests the cohesive energies of 22 transition metals missed by 0.4 eV per atom on average, and a compound carries its elements' errors in proportion.", "The states at the Fermi level are averaged over about 0.1 eV.", "The formation energy is relative to bcc V, bcc W and α-rhombohedral B.", "Our list of phases has no other structure of this formula, so none was compared."], "values": {"formation_energy_eV_per_atom": -0.56, "energy_above_hull_meV_per_atom": 0, "cohesive_energy_eV_per_atom": 7.16, "band_gap_eV": 0.0, "states_at_fermi_level_per_eV_per_atom": 0.41, "unenhanced_sommerfeld_coefficient_mJ_per_K2_per_mol_of_atoms": 0.97, "density_g_per_cm3": 13.52, "volume_Å3_per_atom": 10.81, "magnetic_order": "none", "formation_energy_with_spin_orbit_eV_per_atom": -0.541, "band_gap_with_spin_orbit_eV": 0.0, "states_at_fermi_level_with_spin_orbit_per_eV_per_atom": 0.41, "dimensions_of_bonding": 3, "is_polar": false, "nearest_neighbours_Å": {"B–B": 1.9, "W–B": 2.33, "V–B": 2.36}, "neighbours": {"V": "4 B at 2.36 Å, 8 W at 2.67 Å and 2 V at 3.14 Å", "W": "6 B (2 at 2.33 and 4 at 2.35 Å), 4 V at 2.67 Å and 7 W (1 at 2.95, 4 at 3.06 and 2 at 3.14 Å)", "B": "1 B at 1.90 Å, 6 W (2 at 2.33 and 4 at 2.35 Å) and 2 V at 2.36 Å"}, "lowest_mixture_of_other_formulas": [{"formula": "VWB2", "space_group": "Amm2", "share_of_atoms": 0.8, "formation_energy_eV_per_atom": -0.699, "structure_is_by_analogy": true}, {"formula": "W", "share_of_atoms": 0.2}], "energy_above_that_mixture_meV_per_atom": -1}, "structure": {"cell": {"a": 5.872, "c": 3.135}, "sites": [["V", "2a", 0, 0, 0], ["W", "4h", 0.1777, 0.6777, 0.5], ["B", "4g", 0.3857, 0.8857, 0]], "relaxed_in": "r²SCAN", "before_relaxation": {"source": "a calculated one from the Open Quantum Materials Database", "space_group": "P4/mbm", "cell": {"a": 5.898, "c": 3.147}, "sites": [["V", "2a", 0, 0, 0], ["W", "4h", 0.1773, 0.6773, 0.5], ["B", "4g", 0.3854, 0.8854, 0]]}}, "notes_on_the_results": {"notes": ["The relaxed crystal is itself among the listed phases, one built by analogy with a form of W₂MnB₂.", "No lower state came from starting with parallel or opposed spins."]}, "run_times": {"relaxation_and_ground_state": ["The learned potential PET-OMat, first guess at the structure, which DFT may not use (10 atoms): 11 s on 4 vCPUs (AMD EPYC).", "Our DFT code, r²SCAN single point, 11 runs: from 5 s (10 atoms, 300 k-points, light settings) to 18 s (20 atoms, 150 k-points, spin-polarised, light settings) on 4 vCPUs (AMD EPYC), summing to 1.8 min.", "Our DFT code, r²SCAN single point, 2 runs (20 atoms, spin-polarised, light settings): 9 s (192 k-points) and 10 s (144 k-points) on 16 vCPUs (AMD EPYC).", "Our DFT code, r²SCAN relaxation (10 atoms, 350 k-points, 4 steps): 9 s on 4 vCPUs (AMD EPYC).", "Our DFT code, r²SCAN single point with band energies (10 atoms, 400 k-points, bands at 190 k-points): 6 s on 16 vCPUs (AMD EPYC).", "Our DFT code, r²SCAN single point with density of states (10 atoms, 225 k-points, 1,800-point k-mesh for the density of states): 13 s on 4 vCPUs (AMD EPYC).", "Our DFT code, r²SCAN+SOC single point with density of states (10 atoms, 225 k-points, 1,800-point k-mesh for the density of states): 16 s on 16 vCPUs (AMD EPYC).", "Together these used 20 vCPU-minutes."]}}